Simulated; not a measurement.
{"formula": "HfZrFeSi2", "space_group": "C2/m", "property": "magnetic moments under pressure", "method": {"name": "r²SCAN, from cells of slightly less and more volume with the shape and atoms relaxed, at 0 K", "program": "dft", "known_error": "In our tests of r²SCAN on three strongly magnetic metals, the net moment's fall with pressure was within 12% of the measured one in two of them, but three times too small in YFe₂, and in 29 crystals whose d ln m/d ln V was 1 or more, another meta-GGA found no magnetic order in half, and typically differed by a factor of two in the rest."}, "notes": ["The values leave out spin–orbit coupling.", "The remaining notes are on the crystal's structure and ground state.", "r²SCAN puts the magnetic metals Cr, Fe and Co too low in energy beside many of their compounds, so one that has been made can seem unstable, most of all where that element is among its competing phases.", "r²SCAN can give a metal moments that are too large, or that the real one lacks, and can choose the wrong order."], "values": {"log_moment_slope_with_log_volume": 3.62, "hydrostatic_bulk_modulus_GPa": 148}, "structure": {"cell": {"a": 9.849, "b": 3.888, "c": 9.477, "beta": 118.39}, "sites": [["Hf", "4i", 0.0028, 0, 0.3276], ["Zr", "4i", 0.1886, 0, 0.1009], ["Fe", "4i", 0.2784, 0, 0.6289], ["Si", "4i", 0.3558, 0, 0.4298], ["Si", "4i", 0.4873, 0, 0.1227]], "relaxed_in": "r²SCAN", "starting_structure": "a calculated one from the Open Quantum Materials Database"}, "ground_state": {"method": "r²SCAN", "program": "dft", "energy_above_hull_meV_per_atom": 21, "magnetic_order": "antiferromagnetic"}, "notes_on_the_results": {"notes": ["With 2% less and more volume (steps of 0.02 in ln V), and the shape and atoms relaxed, in the same magnetic order, the pressure changes by +3.07 and −2.86 GPa, which is a bulk modulus of 148 GPa. Each 1% of volume changes a by 0.36%, b by 0.28% and c by 0.37%, and the angles too.", "The integral of the spin density's size, which is 0.44 μB per atom, changes by −7.84% when squeezed and by +6.63% when stretched, so d ln m/d ln V is 3.62."]}, "run_times": {"this_property": ["r²SCAN relaxation in a fixed cell, 11 runs (20 atoms, 330 k-points, spin-polarised): from 2.9 min (5 steps) to 5.4 min (4 steps) on 16 vCPUs (Intel Xeon), summing to 43 min."]}}